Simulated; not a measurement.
{"formula": "AgInSnSe4", "space_group": "I-4", "property": "piezoelectric response", "method": {"name": "r²SCAN+rVV10, from the Berry phases and stresses of strained cells, the Born charges and the vibrations at Γ, at 0 K, with the response to a field in r²SCAN", "program": "dft", "known_error": "In our tests of r²SCAN on three crystals like wurtzite, d₃₃ was 2 to 20% from the measured one, and a soft crystal's coefficients, or those whose electrons' and atoms' parts largely cancel, can be much further off."}, "notes": ["The coefficients are the independent ones of one domain, in Voigt's notation, with x along a and y in the plane of a and b. e is for a held strain, and d for a free crystal. Both change sign in the inverted crystal.", "The values leave out spin–orbit coupling.", "The remaining notes are on the crystal's structure and ground state.", "r²SCAN+rVV10 puts Cu's and Ag's filled d levels too high, so such a compound's gap is typically 0.6 to 1.1 eV too narrow, and can close."], "values": {"largest_longitudinal_e_C_per_m2": 0.24, "largest_longitudinal_d_pC_per_N": 5.5, "largest_shear_d_pC_per_N": 10.4, "size_of_hydrostatic_d_pC_per_N": 0.0, "largest_longitudinal_g_mV_m_per_N": 55.9, "largest_thickness_coupling_k2_percent": 0.9, "largest_shear_thickness_coupling_k2_percent": 2.0, "largest_clamped_film_e31f_C_per_m2": 0.22, "largest_harvesting_figure_GPa": 0.45, "e_C_per_m2": {"e14": 0.2, "e15": 0.05, "e31": 0.04, "e36": 0.21}, "d_pC_per_N": {"d14": 8.9, "d15": 2.2, "d31": 2.0, "d36": 9.6}, "elastic_constants_GPa": {"C11": 43.8, "C12": 24.6, "C13": 28.4, "C33": 46.8, "C44": 22.1, "C66": 22.0, "C16": 0.5}}, "structure": {"cell": {"a": 5.866, "c": 11.311}, "sites": [["Ag", "2a", 0, 0, 0], ["In", "2c", 0, 0.5, 0.25], ["Sn", "2b", 0, 0, 0.5], ["Se", "8g", 0.218, 0.2672, 0.6374]], "relaxed_in": "r²SCAN+rVV10", "starting_structure": "a calculated one from the Materials Project"}, "ground_state": {"method": "r²SCAN+rVV10", "program": "dft", "energy_above_hull_meV_per_atom": 6, "magnetic_order": "none"}, "notes_on_the_results": {"notes": ["The longitudinal e is largest in size along (x, y, z) = (0.64, 0.51, 0.58), at +0.24 C/m². Of that, −0.52 comes from the electrons with the atoms held, and +0.76 from the atoms' shifts.", "A plate's most nearly longitudinal thickness vibration has a coupling k² of up to 0.9%, with the plate's normal along (x, y, z) = (0.66, 0.50, 0.55). Along it, the static permittivity with the cell held is 10.9, and the stiffness against stretching is 62 GPa. A shear thickness vibration's k² is up to 2.0%, with the normal along (x, y, z) = (0.09, 0.71, 0.69). Its motion is along (x, y, z) = (0.99, −0.09, −0.06), with an e of 0.21 C/m² in size and a stiffness at zero field of 21.8 GPa. The static permittivity along that normal is 11.2.", "In a film that its substrate holds in the plane, the transverse coefficient e₃₁,f, which is the charge on its faces for a stretch in the plane, is up to 0.22 C/m² in size, with the film's normal along c. With that normal, e₃₁,f is −0.22 C/m² for a stretch along (x, y, z) = (−0.63, 0.77, 0.00), against +0.22 for one across that. Of the −0.22, +0.51 comes from the electrons with the atoms held, and −0.73 from the atoms' shifts, to which the vibration at 185 cm⁻¹ (72% Se and 28% In, by kinetic energy) gives −0.40. The harvesting figure e₃₁,f²/ε is up to 0.45 GPa, with the normal along (x, y, z) = (0.10, 0.99, 0.06), where e₃₁,f is 0.20 C/m² in size and the film's relative permittivity is 10.4.", "In size, the largest longitudinal d is 5.5 pC/N, along (x, y, z) = (0.66, 0.49, 0.58). The largest voltage coefficient g of a plate with electrodes on its faces, which is d over the free crystal's permittivity, both along its normal, is 55.9 mV m/N, along (x, y, z) = (0.67, 0.49, 0.56). The largest shear coefficient of any cut is 10.4 pC/N in size, with the field along c, and the shear in the plane normal to the field. The crystal isn't polar, so an equal pressure on all sides gives no polarisation."]}, "run_times": {"this_property": ["r²SCAN+rVV10 finite-difference Γ-point phonons with their ground state (7 atoms, 128 k-points): 70 s on 16 vCPUs (Intel Xeon).", "r²SCAN DFPT permittivity and Born charges with their ground state (7 atoms, 128 k-points, 432-point k-mesh for the density and further k-points of its own for the field's response): 3.4 min on 4 vCPUs (AMD EPYC 9R45).", "r²SCAN+rVV10 single point with Berry-phase polarisation, 3 runs (7 atoms, 6×6×6 k-mesh): 17 to 27 s each on 4 vCPUs (Intel Xeon), summing to 69 s.", "r²SCAN+rVV10 single point with Berry-phase polarisation, 2 runs (7 atoms, 6×6×6 k-mesh): 12 to 15 s each on 16 vCPUs (Intel Xeon).", "Together these used 44 vCPU-minutes."]}}